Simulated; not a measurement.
{"formula": "Nb2CoB2", "space_group": "P4/mbm", "property": "Bader charges", "method": {"name": "r²SCAN, with Bader's analysis of the density", "program": "our DFT code", "known_error": "In our tests on over 100 crystals, our DFT code's and VASP's mean charges of an element differed by 0.01 e in the median, and by about 0.3 e at most, in perchlorates, where our DFT code's match a calculation with all the electrons."}, "notes": ["A Bader charge is not an oxidation state: in a salt it's usually smaller, and in an alloy it also counts how the atoms share the space.", "Our own script averages the atoms' charges, and gives any maximum of the density on a bond between two like atoms of a non-metal or metalloid to those atoms.", "Electrons between the atoms, as in an electride, count as an atom's unless the density has a maximum there.", "The remaining notes are on the crystal's structure and ground state.", "r²SCAN puts the magnetic metals Cr, Fe and Co too low in energy beside many of their compounds, so one that has been made can seem unstable, most of all where that element is among its competing phases.", "r²SCAN can give a metal moments that are too large, or that the real one lacks, and can choose the wrong order."], "values": {"mean_charges_e": {"Nb": 1.29, "Co": -0.22, "B": -1.18}, "mean_basin_volumes_Å3": {"Nb": 12.2, "Co": 12.0, "B": 10.1}}, "structure": {"cell": {"a": 5.866, "c": 3.292}, "sites": [["Nb", "4g", 0.1817, 0.6817, 0], ["Co", "2b", 0, 0, 0.5], ["B", "4h", 0.3922, 0.8922, 0.5]], "relaxed_in": "r²SCAN", "starting_structure": "a calculated one from the Alexandria database"}, "ground_state": {"method": "r²SCAN", "program": "our DFT code", "energy_above_hull_meV_per_atom": 17, "magnetic_order": "ferromagnetic"}, "run_times": {"this_property": ["Our DFT code, r²SCAN single point with Bader charges (10 atoms, 720 k-points, spin-polarised): 68 s on 4 vCPUs (AMD EPYC)."]}}